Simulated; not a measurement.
{"formula": "Hf4AsTe5", "space_group": "C2/m", "property": "electric field gradients and quadrupole couplings", "method": {"name": "r²SCAN+rVV10", "program": "dft", "known_error": "In our tests on 74 crystals, 83 quadrupole couplings of various elements lay typically 10% from the measured ones, and within 25% four times in five, though small ones can be far off."}, "notes": ["The gradients are for atoms at rest. Vzz is the tensor's principal value of largest size. A coupling is the size of eQVzz/h, for the isotope's tabulated quadrupole moment Q (Stone, IAEA, INDC(NDS)-0833, 2021). A site's number counts its element's sites in the structure's order.", "Spin–orbit coupling is left out, which can move the gradients at and beside Hf and Te. In our tests it moved some heavy elements' by next to nothing, and Bi's in Bi₂Se₃ by over half."], "caution": "Some of these results are doubtful; see the notes after them.", "structure": {"cell": {"a": 17.416, "b": 3.895, "c": 8.012, "beta": 102.37}, "sites": [["Hf", "4i", 0.1534, 0, 0.0741], ["Hf", "4i", 0.5, 0, 0.2245], ["As", "2a", 0, 0, 0], ["Te", "2c", 0, 0, 0.5], ["Te", "4i", 0.3291, 0, 0.1827], ["Te", "4i", 0.3336, 0, 0.6606]], "relaxed_in": "r²SCAN+rVV10", "starting_structure": "a calculated one from the Alexandria database"}, "values": {"sites": {"Hf1": {"Vzz_1e21_V_per_m2": -10.0, "asymmetry": 0.98, "isotope": "177Hf", "quadrupole_coupling_size_MHz": 815, "highest_NQR_line_MHz": 157}, "Hf2": {"Vzz_1e21_V_per_m2": -6.2, "asymmetry": 0.54, "isotope": "177Hf", "quadrupole_coupling_size_MHz": 505, "highest_NQR_line_MHz": 105}, "As": {"Vzz_1e21_V_per_m2": -2.16, "asymmetry": 0.37, "Vzz_axis": "towards a neighbouring Hf", "isotope": "75As", "quadrupole_coupling_size_MHz": 16.2, "highest_NQR_line_MHz": 8.29}, "Te1": {"Vzz_1e21_V_per_m2": -22.8, "asymmetry": 0.33}, "Te2": {"Vzz_1e21_V_per_m2": 8.6, "asymmetry": 0.32}, "Te3": {"Vzz_1e21_V_per_m2": -2.3, "asymmetry": 0.54}}}, "ground_state": {"method": "r²SCAN+rVV10", "program": "dft", "energy_above_hull_meV_per_atom": 40, "magnetic_order": "none"}, "notes_on_the_results": {"notes": ["By Löwdin's projections, As's p orbital along the axis of Vzz holds 1.30 electrons, and the two across it 1.29 each on average. These counts move charge from anions to cations, so they compare only between sites with like neighbours, and to about 0.03 electron. In our tests an imbalance of under 0.2 electron followed the gradient poorly.", "At Hf1, Hf2, Te1, Te2 and Te3, a coarser mesh of k-points may change the gradient by up to a quarter, or by 0.04 × 10²¹ V/m² where it is small.", "Where the asymmetry is near 1, Vzz's sign and axis say little."]}, "run_times": {"this_property": ["r²SCAN+rVV10 single point with electric field gradients, 2 runs (10 atoms): 28 s (756 k-points) and 52 s (1,728 k-points) on 16 vCPUs (AMD EPYC).", "r²SCAN+rVV10 single point (10 atoms, 405 k-points): 25 s on 16 vCPUs (AMD EPYC).", "Together these used 28 vCPU-minutes."]}}